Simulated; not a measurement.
{"formula": "TaVMoIr", "space_group": "F-43m", "property": "relaxed structure and formation energy", "method": {"name": "r²SCAN", "program": "our DFT code", "known_error": "On magnetic metals in our tests, it missed measured formation enthalpies by 0.08 eV per atom and volumes by 2% on average. Its competing phases and elements may have used any of our builds. Put on one zero, their energies agreed within 0.13 meV per atom in nine of ten, but about one magnetic run in fifty ended in another state."}, "notes": ["A learned potential took the relaxation's first steps, and DFT finished it. No distortion of lower symmetry was looked for, except any that an order of spins or orbitals brings, so the crystal may be unstable against one.", "The values with spin–orbit coupling rest on a further run, with no atom moved and the spins started along c. All the others leave it out. In our tests on six compounds, our DFT code and VASP differed by 0.01 eV per atom on average in the coupling's effect on the formation energy.", "The hull is built from a list of measured and predicted phases of these elements, in the same method. Most of those were relaxed by a learned potential and then loosely by DFT, which in a few left the potential's cell as it was.", "In our tests the cohesive energies of 22 transition metals missed by 0.4 eV per atom on average, and a compound carries its elements' errors in proportion.", "The states at the Fermi level are averaged over about 0.1 eV.", "Our list of phases has no other structure of this formula, so none was compared.", "r²SCAN can give a metal moments that are too large, or that the real one lacks, and can choose the wrong order."], "values": {"formation_energy_eV_per_atom": -0.392, "energy_above_hull_meV_per_atom": 72, "cohesive_energy_eV_per_atom": 6.74, "band_gap_eV": 0.0, "states_at_fermi_level_per_eV_per_atom": 0.81, "unenhanced_sommerfeld_coefficient_mJ_per_K2_per_mol_of_atoms": 1.92, "density_g_per_cm3": 14.21, "volume_Å3_per_atom": 15.2, "magnetic_order": "ferromagnetic", "kind_of_order_is_decided_in_this_method": true, "net_moment_μB_per_formula_unit": 0.72, "formation_energy_with_spin_orbit_eV_per_atom": -0.404, "band_gap_with_spin_orbit_eV": 0.0, "states_at_fermi_level_with_spin_orbit_per_eV_per_atom": 0.78, "dimensions_of_bonding": 3, "is_polar": false, "nearest_neighbours_Å": {"Ta–Ir": 2.7, "Ta–Mo": 2.7, "V–Mo": 2.7}, "neighbours": {"Ta": "4 Mo at 2.70 Å, 4 Ir at 2.70 Å and 6 V at 3.12 Å", "V": "4 Mo at 2.70 Å, 4 Ir at 2.70 Å and 6 Ta at 3.12 Å", "Mo": "4 V at 2.70 Å, 4 Ta at 2.70 Å and 6 Ir at 3.12 Å", "Ir": "4 Ta at 2.70 Å, 4 V at 2.70 Å and 6 Mo at 3.12 Å"}, "lowest_mixture_of_other_formulas": [{"formula": "Ta3Mo2Ir", "space_group": "Cmmm", "share_of_atoms": 0.365, "formation_energy_eV_per_atom": -0.417, "structure_is_by_analogy": true}, {"formula": "V3Ir", "space_group": "Pm-3n", "share_of_atoms": 0.333, "formation_energy_eV_per_atom": -0.563, "structure_is_from": "the Materials Project"}, {"formula": "TaMo4", "space_group": "I4/mmm", "share_of_atoms": 0.16, "formation_energy_eV_per_atom": -0.115, "structure_is_from": "Alexandria"}, {"formula": "TaIr3", "space_group": "Pm-3m", "share_of_atoms": 0.141, "formation_energy_eV_per_atom": -0.751, "structure_is_from": "the Materials Project"}], "energy_above_that_mixture_meV_per_atom": 72}, "structure": {"cell": {"a": 6.242}, "sites": [["Ta", "4a", 0, 0, 0], ["V", "4b", 0.5, 0.5, 0.5], ["Mo", "4c", 0.25, 0.25, 0.25], ["Ir", "4d", 0.75, 0.75, 0.75]], "relaxed_in": "r²SCAN", "before_relaxation": {"source": "a calculated one from the Alexandria database", "space_group": "F-43m", "cell": {"a": 6.275}, "sites": [["Ta", "4a", 0, 0, 0], ["V", "4b", 0.5, 0.5, 0.5], ["Mo", "4c", 0.25, 0.25, 0.25], ["Ir", "4d", 0.75, 0.75, 0.75]]}}, "notes_on_the_results": {"notes": ["The formation energy is relative to bcc Ta, bcc V, bcc Mo and fcc Ir."]}, "run_times": {"relaxation_and_ground_state": ["The learned potential PET-OMat, first guess at the structure, which DFT may not use (4 atoms): 6 s on 4 vCPUs (AMD EPYC).", "Our DFT code, r²SCAN single point, 6 runs: from 6 s (4 atoms, 5×5×5 k-mesh, spin-polarised) to 64 s (16 atoms, 128 k-points, spin-polarised, light settings) on 4 vCPUs (Intel Xeon), summing to 2.1 min.", "Our DFT code, r²SCAN single point, 2 runs (spin-polarised): 61 s (8 atoms, 1,728 k-points) and 74 s (16 atoms, 128 k-points, light settings) on 16 vCPUs (Intel Xeon).", "Our DFT code, r²SCAN relaxation (4 atoms, 9×9×9 k-mesh, spin-polarised, 4 steps): 15 s on 4 vCPUs (Intel Xeon).", "Our DFT code, r²SCAN relaxation, 3 runs (spin-polarised): from 10 s (4 atoms, 15×15×15 k-mesh, 4 steps) to 19 s (8 atoms, 338 k-points, 6 steps) on 16 vCPUs (Intel Xeon), summing to 45 s.", "Our DFT code, r²SCAN single point with band energies (4 atoms, 3,456 k-points, bands at 132 k-points, spin-polarised): 32 s on 4 vCPUs (Intel Xeon).", "Our DFT code, r²SCAN single point with density of states (4 atoms, 13×13×13 k-mesh, spin-polarised): 15 s on 4 vCPUs (Intel Xeon).", "Our DFT code, r²SCAN+SOC single point with density of states (4 atoms, 13×13×13 k-mesh): 43 s on 16 vCPUs (Intel Xeon).", "Together these used 72 vCPU-minutes."]}}